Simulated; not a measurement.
{"formula": "Cs2Pb2O3", "space_group": "I2_13", "property": "phonon spectrum", "method": {"name": "harmonic phonons by finite displacements in r²SCAN+rVV10", "program": "The DFT code for the forces and phonopy 4.13 for the interpolation, with our own scripts for the force constants and sums", "known_error": "In our tests of r²SCAN on insulators without moments, the highest optical frequency at Γ, without any longitudinal shift, was typically 1.3% from the measured one (91 crystals) and the entropy at 298 K 1.2% (62), with nine in ten within about 6 and 4%, but one soft polar mode was 30% too low."}, "notes": ["The force constants are from frozen waves at 3 distinct wavevectors, on a superlattice that is at least 15 Å across.", "The LO–TO splitting is from Born charges and ε∞ found by perturbation theory with r²SCAN.", "The optical frequencies at Γ are without the shift of the longitudinal modes.", "The sums over the modes are given whether or not the crystal survives to each temperature, and leave out anharmonicity and thermal expansion.", "An instability between the calculated wavevectors could be missed, as could a weak one to a uniform strain.", "The Debye temperature is that of a Debye spectrum with the same mean frequency, and can lie far from the usual one, which rests on the sound waves.", "The dispersion's lines are in the reciprocal axes of the conventional cell, and run from Γ up to the wave that doubles the primitive cell. A point with * is interpolated, which is least sure for the lowest branches, and can make a real mode imaginary. At ζ = 0 the longitudinal modes have their shift for that direction.", "The vibrations are calculated without spin–orbit coupling, which can shift them with such heavy atoms.", "The remaining notes are on the crystal's structure and ground state.", "The gap in r²SCAN+rVV10 is typically 20 to 30% too narrow, by our tests.", "With spin–orbit coupling a gap in r²SCAN+rVV10 is usually too narrow, so it needn't be nearer the real one than the gap without."], "structure": {"cell": {"a": 9.004}, "sites": [["Cs", "8a", 0.0064, 0.0064, 0.0064], ["Pb", "8a", 0.2405, 0.2405, 0.2405], ["O", "12b", 0.2588, 0, 0.25]], "relaxed_in": "r²SCAN+rVV10", "starting_structure": "a calculated one from the Materials Project"}, "values": {"has_imaginary_modes": false, "highest_frequency_cm-1": 627, "optical_frequencies_at_gamma_cm-1": [54, 54, 54, 62, 62, 62, 65, 65, 66, 66, 66, 72, 83, 83, 83, 109, 109, 109, 132, 132, 137, 142, 142, 142, 175, 175, 175, 186, 186, 197, 258, 258, 258, 448, 448, 448, 595, 595, 595], "highest_longitudinal_frequency_at_gamma_cm-1": 623, "frequencies_at_zone_boundary_cm-1": {"N": [20, 29, 38, 45, 47, 52, 61, 64, 67, 68, 71, 72, 75, 75, 78, 78, 80, 85, 113, 122, 123, 126, 135, 137, 138, 146, 151, 153, 155, 175, 197, 211, 221, 233, 252, 258, 450, 453, 517, 556, 618, 622], "H": [39, 39, 47, 52, 52, 52, 64, 64, 64, 67, 67, 78, 78, 78, 79, 82, 82, 82, 115, 115, 115, 136, 136, 136, 142, 142, 142, 172, 172, 181, 202, 202, 202, 248, 248, 248, 445, 445, 554, 554, 554, 613]}, "dispersion_cm-1": {"(ζ, 0, 0)": {"ζ = 0": [0, 0, 0, 54, 54, 54, 62, 62, 62, 65, 65, 66, 66, 66, 72, 83, 83, 85, 109, 109, 115, 132, 132, 137, 142, 142, 144, 175, 175, 185, 186, 186, 197, 258, 258, 265, 448, 448, 506, 595, 595, 623], "ζ = 1/2*": [25, 28, 37, 42, 53, 54, 62, 62, 65, 66, 69, 71, 71, 76, 77, 80, 82, 87, 113, 116, 126, 129, 130, 136, 138, 142, 149, 160, 172, 177, 194, 195, 224, 230, 258, 261, 446, 451, 518, 565, 608, 616], "ζ = 1": [39, 39, 47, 52, 52, 52, 64, 64, 64, 67, 67, 78, 78, 78, 79, 82, 82, 82, 115, 115, 115, 136, 136, 136, 142, 142, 142, 172, 172, 181, 202, 202, 202, 248, 248, 248, 445, 445, 554, 554, 554, 613]}, "(ζ, ζ, 0)": {"ζ = 0": [0, 0, 0, 54, 54, 54, 62, 62, 62, 65, 65, 66, 66, 66, 72, 83, 83, 85, 109, 109, 115, 132, 132, 137, 142, 142, 144, 175, 175, 185, 186, 186, 197, 258, 258, 265, 448, 448, 506, 595, 595, 623], "ζ = 1/4*": [10, 19, 30, 46, 49, 54, 60, 64, 65, 67, 67, 69, 71, 72, 75, 82, 83, 85, 111, 117, 120, 129, 131, 136, 139, 144, 144, 164, 170, 175, 191, 198, 214, 242, 260, 262, 448, 451, 509, 574, 611, 623], "ζ = 1/2": [20, 29, 38, 45, 47, 52, 61, 64, 67, 68, 71, 72, 75, 75, 78, 78, 80, 85, 113, 122, 123, 126, 135, 137, 138, 146, 151, 153, 155, 175, 197, 211, 221, 233, 252, 258, 450, 453, 517, 556, 618, 622]}, "(ζ, ζ, ζ)": {"ζ = 0": [0, 0, 0, 54, 54, 54, 62, 62, 62, 65, 65, 66, 66, 66, 72, 83, 83, 85, 109, 109, 115, 132, 132, 137, 142, 142, 144, 175, 175, 185, 186, 186, 197, 258, 258, 265, 448, 448, 506, 595, 595, 623], "ζ = 1/2*": [30, 30, 38, 38, 46, 46, 61, 61, 70, 70, 71, 71, 78, 78, 79, 79, 81, 81, 120, 120, 125, 125, 135, 135, 145, 145, 150, 150, 154, 154, 207, 207, 241, 241, 244, 244, 456, 456, 532, 532, 627, 627], "ζ = 1": [39, 39, 47, 52, 52, 52, 64, 64, 64, 67, 67, 78, 78, 78, 79, 82, 82, 82, 115, 115, 115, 136, 136, 136, 142, 142, 142, 172, 172, 181, 202, 202, 202, 248, 248, 248, 445, 445, 554, 554, 554, 613]}}, "density_of_states": {"bin_width_cm-1": 40, "percent_of_modes": [7, 31, 10, 19, 7, 7, 5, 0, 0, 0, 0, 5, 2, 2, 1, 4]}, "mean_frequency_cm-1": 175, "mean_frequency_by_element_cm-1": {"Cs": 71, "Pb": 102, "O": 293}, "debye_temperature_of_the_mean_frequency_K": 336, "widest_gap_cm-1": 180, "branch_groups": [{"branches": 18, "range_cm-1": [0, 87], "kinetic_energy_percent": {"Cs": 63, "Pb": 34}}, {"branches": 18, "range_cm-1": [109, 265], "kinetic_energy_percent": {"O": 64, "Pb": 32}}, {"branches": 2, "range_cm-1": [445, 456], "kinetic_energy_percent": {"O": 96}}, {"branches": 4, "range_cm-1": [506, 627], "kinetic_energy_percent": {"O": 97}}], "zero_point_energy_meV_per_atom": 32.6, "vibrational_free_energy_meV_per_atom": {"50 K": 31, "100 K": 25, "200 K": 0, "298 K": -36, "600 K": -186, "1000 K": -445}, "vibrational_entropy_J_per_K_mol_atoms": {"50 K": 7.4, "100 K": 17.0, "200 K": 30.2, "298 K": 39.0, "600 K": 55.6, "1000 K": 68.1}, "isochoric_heat_capacity_J_per_K_mol_atoms": {"50 K": 10.6, "100 K": 16.8, "200 K": 21.1, "298 K": 22.8, "600 K": 24.3, "1000 K": 24.7}, "isochoric_specific_heat_at_298_K_J_per_g_K": 0.219, "mean_on_site_force_constant_N_per_m": {"Cs": 43, "Pb": 199, "O": 111}, "rms_displacement_along_one_axis_at_298_K_Å": {"Cs": 0.137, "Pb": 0.122, "O": 0.156}, "rms_displacement_along_one_axis_at_0_K_Å": {"Cs": 0.045, "Pb": 0.036, "O": 0.074}}, "ground_state": {"method": "r²SCAN+rVV10", "program": "dft", "energy_above_hull_meV_per_atom": 0, "magnetic_order": "none"}, "notes_on_the_results": {"notes": ["The zone's boundary is listed only where a wave doubles the cell. The softest mode there has 60% of its kinetic energy on Pb and 33% on Cs, and moves the atoms mostly across the wavevector."]}, "run_times": {"this_property": ["r²SCAN+rVV10 single point (14 atoms, 4×4×4 k-mesh): 24 s on 4 vCPUs (Intel Xeon).", "r²SCAN+rVV10 single point, 33 runs: from 13 s (14 atoms, 4×4×4 k-mesh) to 71 s (28 atoms, 32 k-points) on 16 vCPUs (Intel Xeon), summing to 18 min.", "r²SCAN DFPT permittivity and Born charges with their ground state (14 atoms, 4×4×4 k-mesh, further k-points of its own for the field's response): 37 s on 16 vCPUs (Intel Xeon).", "phonopy, phonon spectrum and thermal properties from given force constants (14 atoms): 2 s on 4 vCPUs (AMD EPYC).", "phonopy, phonon density of states from given force constants (14 atoms): 1 s on 4 vCPUs (AMD EPYC).", "phonopy, phonon dispersion from given force constants (14 atoms): 2 s on 4 vCPUs (AMD EPYC).", "Together these used 5.1 vCPU-hours."]}}